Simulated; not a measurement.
{"formula": "K2Fe(PO4)2", "space_group": "P-3", "property": "refractive index and optical absorption", "method": {"name": "r²SCAN+U by independent particles, moved to HSE06's gap, without excitons, local fields, phonons or spin–orbit coupling", "program": "dft", "known_error": "We have no test on magnets, and in our tests on 54 other crystals with direct gaps over 1.2 eV, it missed the refractive index measured below the gap by 3% on average."}, "notes": ["HSE06 can hold up moments and open a false gap in a compound that is really a metal, as many with one d electron or a mixed valence are.", "The onsets share the error of HSE06's gap. In our tests on 44 magnetic insulators of 3d metals, HSE06 missed the measured gap, mostly an edge of absorption, by 0.7 eV on average, and was usually too wide.", "The remaining notes are on the crystal's structure and ground state.", "In our tests on oxides, the gap in r²SCAN with a U missed measured ones by 0.5 eV on average, and was about as often too wide as too narrow.", "r²SCAN+U can choose the wrong magnetic order, or give one to a crystal that really has none."], "caution": "Some of these results are doubtful; see the notes after them.", "values": {"refractive_index_at_long_wavelengths": 3.23, "electronic_permittivity": 10.4, "refractive_index_at_589_nm": 1.96, "refractive_index_at_589_nm_by_polarisation": {"across c": 1.7, "along c": 2.41}, "birefringence_at_long_wavelengths": 2.433, "birefringence_at_589_nm": 1.098, "abbe_number": null, "onset_of_direct_absorption_at_1_per_μm_eV": 0.5, "onset_above_band_gap_eV": 0.0, "onset_of_direct_absorption_at_10_per_μm_eV": 0.62, "direct_absorption_at_589_nm_per_μm": 0.44, "efficiency_of_an_ideal_solar_cell_0.5_μm_thick_by_direct_absorption_percent": 13.2}, "structure": {"cell": {"a": 5.022, "c": 8.898}, "sites": [["K", "2d", "1/3", "2/3", 0.3467], ["Fe", "1a", 0, 0, 0], ["P", "2d", "1/3", "2/3", 0.8189], ["O", "2d", "1/3", "2/3", 0.6467], ["O", "6g", 0.0734, 0.3498, 0.8702]], "relaxed_in": "r²SCAN+U (U = 2.5 eV on Fe)", "starting_structure": "a calculated one, made by putting other elements into a structure from the Materials Project or the Crystallography Open Database and relaxing it with the learned potential PET-OMat"}, "ground_state": {"method": "r²SCAN+U", "program": "dft", "energy_above_hull_meV_per_atom": 82, "magnetic_order": "antiferromagnetic", "kind_of_order_is_decided_in_this_method": false}, "notes_on_the_results": {"notes": ["Every transition is moved up by 0.34 eV, which makes the least direct gap 0.50 eV, as in HSE06. That is also its band gap.", "The transition across r²SCAN+U's least direct gap is weak: its Kane energy 2|p|²/m is 0.02 eV, as a mean over polarisations (0.02 across c and 0.01 along c). No transition at that point up to 3.0 eV higher has a mean Kane energy of 1 eV.", "Some polarisation reaches 1 per μm at 0.50 eV, and at 0.62 eV all of them do, a spread of 0.11 eV.", "Up to 8 eV, the mean ε₂, smoothed by 0.1 eV, has 6 peaks, of which the lowest in energy and the most prominent are 19 at 0.7 eV, 2.0 at 2.3 eV, 2.0 at 3.5 eV and 1.6 at 5.9 eV.", "Light of 589 nm lies above the direct gap, so the index there is the real part of a complex one, which we haven't tested and which can change fast with the wavelength. The mean index doesn't rise from 656 nm to 486, where it is 1.45 and 1.42, so it has no Abbe number.", "Sunlight (AM1.5G) offers 66.6 mA/cm² above the band gap of 0.50 eV, of which a film 500 nm thick on a mirror, with no reflection at its front, absorbs 58.8. With only the radiative loss of a perfect absorber with that gap, a film's efficiency would be 13.2%. That is as uncertain as the absorption near the edge.", "The shift exceeds the gap that it corrects, so the strength of the absorption near the edge is uncertain. Where that absorption is strong, the index is uncertain too, even at long wavelengths. In a magnet one shift for all transitions is crude, and those within an ion's own shell, which colour many such crystals, are missing. Its magnetic order, with its orbitals, has less symmetry than the given structure, and so adds to any difference between polarisations. Domains, or warmth, would average that part out.", "The order of its spins splits polarisations that the given structure makes alike, so the spread of the onsets is unsure, and the birefringence may owe something to that order.", "The remaining notes are on the crystal's structure and ground state.", "In its magnetic order, a distortion strains the crystal by up to 0.9% and shifts atoms by up to 0.07 Å, which is averaged out in the structure that is given."]}, "run_times": {"this_property": ["HSE06 single point with band energies, 3 runs (26 atoms, 16 k-points, spin-polarised): from 74 s (bands at 7 k-points) to 1.7 min (bands at 5 k-points) on 16 vCPUs (Intel Xeon), summing to 4.3 min.", "PBEsol+U single point, 2 runs (26 atoms, 12 k-points, spin-polarised): 39 to 40 s each on 4 vCPUs (Intel Xeon).", "PBEsol+U search for the lowest filling of the orbitals (26 atoms, 12 k-points, spin-polarised, light settings): 38 s on 4 vCPUs (Intel Xeon).", "r²SCAN+U single point with independent-particle optics (26 atoms, 288 k-points, 184 bands, k·p interpolation between the k-points, spin-polarised): 5.6 min on 16 vCPUs (Intel Xeon).", "r²SCAN+U single point with independent-particle optics (26 atoms, 288 k-points, 1 k-point for the optics, 41 empty bands, spin-polarised): 2.9 min on 16 vCPUs (Intel Xeon).", "Together these used 3.5 vCPU-hours."]}}